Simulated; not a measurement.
{"formula": "AgRhTe4", "space_group": "P2/m", "property": "optical response and colour of a metal", "method": {"name": "r²SCAN+rVV10", "program": "dft", "known_error": "In our tests on 21 metals, its reflectance near 633 nm missed the measured one by 4 percentage points in the median, but by 19 to 28 in copper, TiN and AuAl₂, and in an earlier test by 38 in VN."}, "notes": ["The spectrum is that of independent particles, without local fields or spin–orbit coupling. The free electrons' damping isn't calculated, but taken as 0.1 eV. The transitions between bands are smeared by 0.1 eV, and their lifetimes, which would smooth peaks and dips, are left out.", "A reflectance is a flat surface's at normal incidence, and the colour is that of its mirror reflection in daylight. They and ε are means over polarisations. The film is free-standing and has that mean ε, and the sunlight is AM1.5G. The sphere is far smaller than the wavelength, and a value for a range is a mean over photon energy.", "The lowest plasmon is taken as the first energy at which ε₁ rises through zero with an ε₂ under 2, or under 5 if that zero is sharp. The strongest peak of energy loss can lie far higher. Over 8 eV ε₁ often grazes zero, so the plasmon can be many eV wide, and another zero could have counted. Its energy hasn't been tested against measurement."], "values": {"unscreened_plasma_energy_of_free_electrons_eV": 2.97, "least_unscreened_plasma_energy_over_polarisations_eV": 1.51, "polarisation_of_plasmon_and_onset": "in the direction in which the crystal conducts best", "lowest_plasmon_eV": 17.5, "interband_onset_eV": null, "reflectance_percent": {"450 nm": 54, "550 nm": 57, "633 nm": 59, "650 nm": 59}, "permittivity_at_633_nm": {"ε1": 2.0, "ε2": 20}, "interband_ε2": {"0.5 eV": 28, "0.75 eV": 38, "1 eV": 32, "1.25 eV": 24, "1.5 eV": 24, "2 eV": 20, "3 eV": 16, "5 eV": 5.5}, "colour_CIELAB": {"L*": 80, "a*": 1, "b*": 2, "C*": 2}, "sunlight_absorbed_by_an_opaque_piece_percent": 43, "daylight_through_a_10_nm_film_percent": 23, "width_of_hyperbolic_range_eV": 0.0, "absorption_of_a_small_sphere_in_water_um2_per_um3": {"400 to 700 nm": 16, "700 to 1350 nm": 3.8}, "mean_interband_ε2_from_800_to_2500_nm": 30}, "structure": {"cell": {"a": 5.224, "b": 4.067, "c": 7.395, "beta": 88.71}, "sites": [["Ag", "1a", 0, 0, 0], ["Rh", "1f", 0, 0.5, 0.5], ["Te", "2m", 0.2811, 0, 0.6198], ["Te", "2n", 0.2387, 0.5, 0.1798]], "relaxed_in": "r²SCAN+rVV10", "starting_structure": "a calculated one from the Alexandria database"}, "ground_state": {"method": "r²SCAN+rVV10", "program": "dft", "energy_above_hull_meV_per_atom": 29, "magnetic_order": "none"}, "notes_on_the_results": {"notes": ["The free electrons' plasma energy is 2.97 eV (3.7 along b, 3.3 at 39° from a and 1.5 at 40° from c). The plasmon is given for light polarised in the direction in which the crystal conducts best. That polarisation's ε₁ first rises through zero at 0.49 eV, but with an ε₂ of 46 that is too damped to count as a plasmon. The lowest zero that is sharp, or has little loss, is the plasmon at 17.50 eV.", "Up to 8 eV, the mean ε₂ of the transitions between bands has local peaks of 38 at 0.8 eV and 5.5 at 5.0 eV. For light polarised in the direction in which the crystal conducts best, the ε₂ of the transitions between bands is already over 1 at 0.3 eV, the lowest energy that is looked at, so no onset is given. A clear window, in which it stays under 1 just above the plasmon, is looked for only where the plasmon lies under 5 eV.", "At 633 nm, by axis, ε is −9.6 + 18i at 42° from a, −6.4 + 22i along b and 22 + 21i at 43° from c. Depending on the polarisation, the reflectance runs from 51 to 64%, a contrast of 14 points by the unrounded values.", "The absorption of a small sphere of it in water has no strong, clear peak between 0.5 and 5 eV, but rises to 83 μm² per μm³ by 5 eV. The sphere's plasmon needs ε₁ near −3.5 and a small ε₂.", "From 4.32 eV to 6.99 eV, ε₁ is negative for one polarisation and positive for another, and that is the widest of several such stretches. But to count as hyperbolic it has to be larger in size than ε₂ in both, and no such range is 0.05 eV wide. Within that stretch it comes nearest at 4.72 eV, where ε is −3.7 + 4.2i at 26° from a and 2.9 + 5.3i at 25° from c."]}, "run_times": {"this_property": ["r²SCAN+rVV10 single point with independent-particle optics (6 atoms, 378 k-points, 189-point k-mesh for the optics, 100 bands, k·p interpolation between the k-points): 92 s on 4 vCPUs (AMD EPYC)."]}}